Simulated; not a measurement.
{"title": "A matched pair for the selective deposition of Ru: Ru(tmm)(CO)₃, with no inhibitor, on Ru(10-10) and on SiO₂", "precursor": "Ru(tmm)(CO)₃ [tricarbonyl(trimethylenemethane)ruthenium]", "co-reactant": "H₂ [hydrogen]", "series": ["Selective deposition: Ru(tmm)(CO)₃ [tricarbonyl(trimethylenemethane)ruthenium], with no inhibitor, on two surfaces. The first is each member in turn, and the second is amorphous SiO₂ with 4.1 OH per nm²", "Selective deposition: each precursor, with no inhibitor, on two surfaces. The first is bare Ru(10-10), and the second is amorphous SiO₂ with 4.1 OH per nm²"], "method": "Plane-wave PAW DFT, on periodic slabs. Learned potentials quenched any glass and proposed the poses and paths, and r²SCAN+rVV10 refined the lowest, so it gives the structures, bond lengths and charges. The other functionals' energies are single points on those structures, with hybrids only where the slab has a gap. A lower pose or path may exist, and only a few sorts of first reaction were searched.", "known_errors": "Such calculations failed our test of whether they predict a measured selectivity. A kinetic rule, which we fixed beforehand, turned their energies into a call of growth on one surface, on the other, or with no selectivity. It was right for 22 of 50 published cases (44%), where always saying “no selectivity” is right for 25. Of the 25 selective cases it got 6 and had 3 backwards, and it called 9 of the other 25 selective. Where all the functionals agreed it was right for 19 of 38. On 24 further cases it got 11, as does that same guess. This tests the slabs, the energies and that rule together, and says nothing of any one energy's accuracy. The simpler comparisons of rates that are given here weren't tested themselves, and neither they nor the methods' agreement should be read as a forecast of whether or where a film grows. Each surface is one small, ideal patch, which is taken to stay as it is. A rate is that of the most reactive site that was found, however scarce, so a face with few such sites can seem as reactive as one with many. Steps, grain boundaries, dirt, later reactions, the precursor's decomposition in the gas and the growth of nuclei are left out, so a ratio of first steps' rates isn't a film's selectivity. This method's transition states missed our check against measurements: r²SCAN+rVV10 put 18 of 19, mostly of small molecules on silicon and metals, lower against the gas than experiments do, and was off by 0.38 eV on average (76% of their mean size, or 3.7 decades in a rate at 250 °C), and rev-vdW-DF2 by 0.30 eV (59%). A second check judged r²SCAN+rVV10's mean errors by pass marks that we fixed beforehand. Its measurements are mostly of small molecules, and its desorptions mostly of weakly bound ones, near 200 K. The 55 free-energy barriers to desorption from metals were 22% off, mostly too high, which passes, but is no better than guessing one value for all (rev-vdW-DF2 was 30% off, mostly too low, and misses). Without Au and Ag r²SCAN+rVV10's error is 32%, which would miss. The 31 on bare oxides and graphite were 18% off, which passes (rev-vdW-DF2 was 29% off, and misses). The 20 prefactors of desorption were 1.5 decades off, mostly too high, which only just passes, but is no better than guessing one value for all. The 16 free-energy barriers to a first reaction on metals were 26% off, mostly too low, which misses (rev-vdW-DF2 was 26% off, mostly too low, and misses). The 14 free-energy barriers to a layer's decomposition on metals were 51% off, mostly too high, which misses, and is no better than guessing one value for all (rev-vdW-DF2 was 50% off, and misses). The worst was four times too high, in a perfect layer that left its fragments no free site, and 3 more layers gave no value. The 10 chances that a precursor reacts at a collision were 4.2 decades off, too high in 8, which misses, and is no better than guessing one value for all (rev-vdW-DF2 was 4.0 decades off, too high in 8, and misses). About half of those references are our estimates from the dose that saturates a face, whereas the calculation is for its best site. The 12 chances that H₂ or CH₄ reacts at a collision with a metal were 1.6 decades off, too high in 12, which passes (rev-vdW-DF2 was 1.0 decades off, too high in 10, and passes). The 43 full layers' densities were 27% off, which misses. On metals the outcome was right for 42 of 43 molecules that react on heating, and 18 of 27 that leave whole, which misses. Another 5 of its slowest cases hadn't ended. No rate was checked for a precursor of Mo, Ru or Hf, on a native oxide, or for any precursor on a layer. The SiO₂ slab isn't in its lowest form. The values here count from the slab as it was prepared, unless they say otherwise.", "definitions": "Energies are electronic ones, in eV, with no zero-point term. A binding energy, a top and a reaction energy count from the surface and the molecule apart, and are negative where they lie lower. A reaction's top is its highest saddle, or what stands in for one, and its products may lie higher still. Its barrier is that top above the whole molecule's bound state, as it's given. No barrier was searched between that state and the gas or a path's start, so the desorption barrier is taken as the binding's size. A reaction's values are those of the site where its path was followed, and its product may lie lower at another. A table of the fastest reaction's rates takes each method's own fastest at each temperature. A star marks what is bound to the surface, and ·H a molecule or ligand that has taken up a hydrogen.", "rates": {"about": "Rates are by transition-state theory, from each named method's energies on r²SCAN+rVV10's structures, with a value for each temperature. The spread is the range of the methods' logarithms. rev-vdW-DF2 and optB88-vdW are close kin, so their agreement shows little. Gases are ideal, with their translation, rigid rotation, symmetry number and spin. Calculated vibrations are r²SCAN+rVV10's harmonic ones, of the whole molecule and of the surface's light atoms that it engages. A small imaginary one counts as real, and any under 50 cm⁻¹ is raised to that. Estimated vibrations come from a rule of ours, which turns a gas's rigid motions into soft vibrations and is fitted to calculated ones, so their prefactors are only typical ones. On 919 calculated states, most of them outside that fit, it misses the free energy's thermal part by 12% on average (about 13-fold in a rate at 280 °C), and by far more with bulky ligands, so it's shifted to match a like calculated state where there is one. Where H₂ meets a precursor's fragment, the estimate for a top or an added product is instead the median of the like calculated ones, which misses those by 7% on average. Every site is taken to cover 0.2 nm², to match the calculated one, to ignore its neighbours and to trap each molecule that strikes it while it's empty. Desorption follows from that by detailed balance. “At once” marks a constant over kT/h, about 10¹³ s⁻¹, where this theory fails and no spread is given. A reaction's rate is how fast an unreacted site is converted for good, if that were its only reaction. A product can fall back until its by-product leaves, or until a further step uses it up, which is assumed to take a second. Only the time that a site spends unreacted is counted, so a rate can exceed that step's. A reaction with no barrier, whose product lies below the bound molecule, is taken straight from the gas, with no wait as that molecule, so its rate is an upper limit. An H atom that splits off an arriving molecule on a metal is assumed not to return. The rate includes the wait for a molecule, so it can't exceed the collisions, and methods that all reach that limit may still differ on the barrier. Tunnelling, other conformers and a weakly bound molecule's free gliding are left out, so the spread isn't the whole error. These are single steps on an ideal face, and not rates of growth.", "celsius": [150, 250, 350], "pressures_Pa": {"precursor": 10, "co-reactant": 100}}, "surfaces": {"Ru(10-10)": {"is": "bare Ru(10-10)", "note": "In r²SCAN+rVV10 this slab is slightly lower with weak magnetic moments, which are probably an artefact of the functional.", "work_function_eV": {"r²SCAN+rVV10": 4.86}}, "SiO₂": {"is": "amorphous SiO₂ with 4.1 OH per nm²", "note": "This is one patch of 1.5 nm² of one glass, whose sites differ from each other and from other patches'. It has strained small rings, and hollows about 5 Å deep.", "its_form_here": "These are the values of another form of the surface, 0.02 eV below the prepared one in r²SCAN+rVV10, to which it relaxed once a molecule was taken off.", "slab's_band_edges_from_the_vacuum_eV": {"r²SCAN+rVV10": {"highest_filled": -7.92, "lowest_empty": -1.73}, "HSE06-D3(BJ)": {"highest_filled": -8.86, "lowest_empty": -1.55}}}}, "precursor_on_the_clean_surfaces": {"SiO₂": {"cell": "1.45 nm², 101 atoms before the gas, 1×1 k-points and 540 eV", "whole_molecule": {"held_by": "1 hydrogen bond between its O and the face's H", "shortest_distances_Å": {"its O to the face's H": 2.04}, "bader_charge_of_the_bound_molecule_e": 0.04, "binding_energy_eV": {"rev-vdW-DF2": -0.73, "optB88-vdW": -1.06, "HSE06-D3(BJ)": -0.93, "ωB97M-V": -0.89}, "vibrations": "calculated", "desorption": {"log10_prefactor_per_second_at_250_C": 17.6, "log10_rate_constant_per_second": {"r²SCAN+rVV10": [8.8, 10.5, 11.6], "rev-vdW-DF2": [10.3, 11.7, 12.7], "optB88-vdW": [6.3, 8.5, 9.9], "HSE06-D3(BJ)": [7.9, 9.8, 11.0], "ωB97M-V": [8.4, 10.2, 11.4], "spread": [4.0, 3.2, 2.8]}}}, "fastest_reaction_by_r²SCAN+rVV10_at_250_C": {"equation": "O–H* + Ru(tmm)(CO)₃ → O–Ru(CO)₃(tmm·H)*", "doubts": ["Some of these results are doubtful; see the notes after them."], "sort": "addition of the face's O–H to its tmm ligand and its Ru", "lengths_at_its_top_Å": {"O–H, parting": 1.51, "H–C, forming": 1.3, "Ru–O, forming": 3.41}, "bader_charge_of_the_gas's_atoms_at_its_end_e": 0.73, "barrier_eV": {"r²SCAN+rVV10": 1.03, "rev-vdW-DF2": 0.96, "optB88-vdW": 0.96, "HSE06-D3(BJ)": 1.05, "ωB97M-V": 1.02, "spread": "0.09 eV (9%)"}, "top_eV": {"r²SCAN+rVV10": 0.17, "rev-vdW-DF2": 0.24, "optB88-vdW": -0.1, "HSE06-D3(BJ)": 0.12, "ωB97M-V": 0.13, "spread": "0.34 eV (200%)"}, "reaction_energy_eV": {"r²SCAN+rVV10": -1.23, "rev-vdW-DF2": -1.05, "optB88-vdW": -1.39, "HSE06-D3(BJ)": -1.19, "ωB97M-V": -1.33, "spread": "0.34 eV (28%)"}, "vibrations": "calculated", "log10_prefactor_per_second_at_250_C": 12.0, "notes_on_the_results": {"doubts": ["By r²SCAN+rVV10 at 250 °C its product mostly falls back, so its rate rests on the assumed further step, and would be higher if that is quicker.", "Its reaction energy is that of a lower form of the product, to which no way was calculated."]}}, "log10_rate_of_the_fastest_reaction_per_site_per_second": {"r²SCAN+rVV10": [-3.4, -3.8, -5.5], "rev-vdW-DF2": [-4.3, -5.5, -6.9], "optB88-vdW": [-0.3, -2.2, -4.2], "HSE06-D3(BJ)": [-2.8, -4.1, -5.8], "ωB97M-V": [-3.0, -3.0]}, "other_reactions": [{"equation": "Ru(tmm)(CO)₃ → Ru(tmm)(CO)₂* + CO", "doubts": ["Some of these results are doubtful; see the notes after them."], "r²SCAN+rVV10": {"top_eV": 1.03, "reaction_energy_with_the_by_product_in_the_gas_eV": 0.93}, "notes_on_the_results": {"doubts": ["Its saddle is very loose, or another motion's."]}}]}}, "co_reactant_on_the_clean_surface": {"Ru(10-10)": {"cell": "0.92 nm², 64 atoms before the gas, 3×3 k-points and 510 eV", "doubts": ["Some of these results are doubtful; see the notes after them."], "whole_molecule": {"held_by": "2 bonds between its H and the face's Ru", "shortest_distances_Å": {"its H to the face's Ru": 1.72}, "its_most_stretched_bond": "H–H, by 25%", "bader_charge_of_the_bound_molecule_e": -0.08, "binding_energy_eV": {"r²SCAN+rVV10": -0.73, "rev-vdW-DF2": -0.59, "optB88-vdW": -0.52, "spread": "0.21 eV (29%)"}, "vibrations": "calculated", "desorption": {"log10_prefactor_per_second_at_250_C": 14.5, "log10_rate_constant_per_second": {"r²SCAN+rVV10": [6.3, 7.9, 9.0], "rev-vdW-DF2": [8.0, 9.3, 10.1], "optB88-vdW": [10.0, 10.7]}}}, "fastest_reaction_by_r²SCAN+rVV10_at_250_C": {"equation": "H₂ → H* + H*", "doubts": ["Some of these results are doubtful; see the notes after them."], "sort": "scission of its H–H bond", "bader_charge_of_the_gas's_atoms_at_its_end_e": -0.52, "reaction_energy_eV": {"r²SCAN+rVV10": -1.25, "rev-vdW-DF2": -1.09, "optB88-vdW": -1.02, "spread": "0.23 eV (18%)"}, "vibrations": "calculated", "notes_on_the_results": {"doubts": ["No barrier was found on the path to its product. By r²SCAN+rVV10 at 250 °C its H could return within a second, so its rate holds only if that H is carried off."]}}, "log10_rate_of_the_fastest_reaction_per_site_per_second": {"r²SCAN+rVV10": [6.3, 6.2, 6.2], "rev-vdW-DF2": [6.3, 6.2, 6.2], "optB88-vdW": [6.3, 6.2, 6.2], "spread": [0.0, 0.0, 0.0]}, "notes_on_the_results": {"doubts": ["The bound molecule has a bond far longer than in the gas (H–H, by 25%), so it's only loosely called whole."]}}}, "comparison": {"about": "These are calculated steps on ideal slabs, and no forecast of whether or where a film grows, even where the methods agree. A rule that we built on such steps called 22 of 50 published cases of selective deposition rightly (44%), where always saying “no selectivity” gets 25. What follows comes from the same states as the rates above. The precursor's uptake is how often an empty site gains it for at least a second. Where the bound molecule stays that long, every collision is assumed to count, less any that a calculated saddle before that state turns back. Otherwise it's the collisions times the chance of its likeliest reaction that leaves its central atom there. It has a range where a product can fall back or carry that atom off, or where the whole molecule, if it ignored its neighbours, would fill most sites but leaves within a second, as the further step that uses that state up takes a second or no time. Where r²SCAN+rVV10 has a by-product leave within that second, its calculated exit is the further step, and gives no range.", "log10_of_the_precursor's_uptake_on_Ru(10-10)_over_that_on_SiO₂": {"r²SCAN+rVV10": [7.6, 8.0, "7.0 to 9.6"], "rev-vdW-DF2": [8.5, "7.9 to 9.6", "7.5 to 11.0"], "optB88-vdW": [4.5, "4.7 to 6.4", "4.8 to 8.3"], "spread": [4.0, 3.3, 2.7]}, "at_250_C": "By r²SCAN+rVV10, on Ru(10-10) the precursor binds by 5.1 eV and stays, and is assumed to be taken up at every collision, which is an upper limit, as any barrier on its way in is left out. On Ru(10-10) its bound state already has a bond far longer than in the gas, and so is partly reacted. On SiO₂ the precursor is taken up by reacting (O–H* + Ru(tmm)(CO)₃ → O–Ru(CO)₃(tmm·H)*), at about 10^-4 s⁻¹. Its calculated uptake is at least tenfold faster on Ru(10-10) by all 3 methods."}}